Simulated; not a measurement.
{"formula": "Sr3Ca2Mg4", "space_group": "P-3m1", "property": "Bader charges", "method": {"name": "r²SCAN, with Bader's analysis of the density", "program": "our DFT code", "known_error": "In our tests on over 100 crystals, our DFT code's and VASP's mean charges of an element differed by 0.01 e in the median, and by about 0.3 e at most, in perchlorates, where our DFT code's match a calculation with all the electrons."}, "notes": ["Sites are numbered by element in the order of the structure's list, and are given only where an element's atoms differ by 0.05 e or more.", "A Bader charge is not an oxidation state: in a salt it's usually smaller, and in an alloy it also counts how the atoms share the space.", "Our own script averages the atoms' charges, and gives any maximum of the density on a bond between two like atoms of a non-metal or metalloid to those atoms.", "Electrons between the atoms, as in an electride, count as an atom's unless the density has a maximum there."], "caution": "The crystal's structure or ground state is in some doubt; see the notes after the results.", "structure": {"cell": {"a": 5.895, "c": 10.871}, "sites": [["Sr", "1a", 0, 0, 0], ["Sr", "2d", "1/3", "2/3", 0.4188], ["Ca", "2d", "1/3", "2/3", 0.7908], ["Mg", "2c", 0, 0, 0.3426], ["Mg", "2d", "1/3", "2/3", 0.1015]], "relaxed_in": "r²SCAN", "starting_structure": "a calculated one from the Alexandria database"}, "values": {"mean_charges_e": {"Sr": 1.06, "Ca": 1.13, "Mg": -1.36}, "charges_of_unlike_sites_e": {"Sr1": 1.16, "Sr2": 1.01, "Mg1": -1.49, "Mg2": -1.22}, "mean_basin_volumes_Å3": {"Sr": 26.7, "Ca": 21.3, "Mg": 51.1}}, "ground_state": {"method": "r²SCAN", "program": "our DFT code", "energy_above_hull_meV_per_atom": 72, "magnetic_order": "ferromagnetic", "kind_of_order_is_decided_in_this_method": false}, "notes_on_the_results": {"notes": ["The remaining notes are on the crystal's structure and ground state.", "The magnetic order is undecided, since no order with opposed spins was tried. DFT often gives a metal weak moments that the real one lacks, so this one's may not be real."]}, "run_times": {"this_property": ["Our DFT code, r²SCAN single point with Bader charges (9 atoms, 375 k-points, spin-polarised): 54 s on 16 vCPUs (Intel Xeon)."]}}